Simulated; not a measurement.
{"formula": "TlNO3", "space_group": "Pnma", "property": "surface energy and band edges", "of": {"face": "(0 1 1)", "termination": "O, with N at 0.92 Å and O at 1.14 Å beneath it as cut"}, "method": {"name": "r²SCAN on a slab, with HSE06 for the band edges that are marked so", "program": "dft", "known_error": "In our tests on ten faces, ionisation energies were on average 0.4 eV off in HSE06 and 0.8 in r²SCAN, and up to 1.1 and 1.7 too low (MgO), and seven faces' affinities 0.3 and 0.4 eV off on average, and up to 0.9 and 1.2; the surface energy is untested."}, "notes": ["The cut isn't flat, but goes round some atoms.", "The slab is bare and stoichiometric. A learned potential (PET-OMat) chose its cut and starting positions, from which r²SCAN relaxed it, with its middle held. A reconstruction may have been missed.", "The remaining notes are on the crystal's structure and ground state.", "The gap in r²SCAN is typically 20 to 30% too narrow, by our tests."], "values": {"surface_energy_J_per_m2": 0.16, "ionisation_energy_eV": 6.72, "electron_affinity_eV": 3.37, "ionisation_energy_hse06_eV": 7.5, "electron_affinity_hse06_eV": 2.96, "gap_at_face_eV": 3.35, "tensile_surface_stress_averaged_over_directions_N_per_m": 0.1, "outer_atoms_move_out_from_slab_middle_A": {"O": -0.22}}, "structure": {"cell": {"a": 12.215, "b": 7.941, "c": 6.21}, "sites": [["Tl", "8d", 0.1261, 0.0047, 0.2094], ["N", "4c", 0.109, 0.25, 0.7367], ["N", "4c", 0.3608, 0.25, 0.1641], ["O", "4c", 0.0384, 0.25, 0.8866], ["O", "4c", 0.2917, 0.25, 0.011], ["O", "4c", 0.3265, 0.25, 0.3529], ["O", "4c", 0.4604, 0.25, 0.1201], ["O", "8d", 0.1428, 0.1128, 0.6655]], "relaxed_in": "r²SCAN", "starting_structure": "a measured one from the Crystallography Open Database", "slab": {"atoms": 200, "thickness_A": 24.5, "surface_cell": {"a": 10.08, "b": 12.21, "gamma": 90.0}}}, "ground_state": {"method": "r²SCAN", "program": "dft", "energy_above_hull_meV_per_atom": 0, "magnetic_order": "none"}, "notes_on_the_results": {"notes": ["The cut breaks 22.7 Tl–O (2.97 to 3.25 Å) bonds per nm², besides 3.2 Tl–O (3.49 Å) contacts, for the two new faces together.", "The values leave out spin–orbit coupling, which takes the crystal's gap from 3.35 to 3.25 eV, and can move both band edges."]}, "run_times": {"this_property": ["The learned potential PET-OMat, first guess at the structure, which DFT may not use (40 atoms): 11 s on 4 vCPUs (Intel Xeon).", "The learned potential PET-OMat, screening and relaxations of candidate slabs, 4 runs: from 3.8 min (at most 128 atoms, 1 face) to 23 min (at most 128 atoms, 12 faces) on 16 vCPUs, summing to 42 min.", "r²SCAN relaxation in a fixed cell, 5 runs (cell with vacuum): from 30 s (80 atoms, 9 k-points, 6 steps) to 1.9 min (200 atoms, 4 k-points, 6 steps) on 16 vCPUs (AMD EPYC), summing to 5.3 min.", "r²SCAN single point, 7 runs (cell with vacuum): from 7 s (80 atoms, 2 k-points) to 75 s (200 atoms, 4 k-points) on 16 vCPUs (AMD EPYC), summing to 4.2 min.", "r²SCAN single point, 2 runs (40 atoms, 4 k-points, cell with vacuum): 22 to 23 s each on 4 vCPUs.", "r²SCAN single point, 7 runs: from 16 s (40 atoms, 24 k-points) to 2.9 min (80 atoms, 8 k-points, cell with vacuum) on 4 vCPUs, summing to 6.9 min.", "r²SCAN single point with band energies, 4 runs (cell with vacuum): from 47 s (80 atoms, 12 k-points, bands at 16 k-points) to 3.8 min (200 atoms, 4 k-points, bands at 12 k-points) on 16 vCPUs (AMD EPYC), summing to 7.0 min.", "r²SCAN single point with band energies (40 atoms, 12 k-points, bands at 1 k-point): 19 s on 4 vCPUs (Intel Xeon).", "HSE06 single point with band energies (40 atoms, 12 k-points, bands at 2 k-points): 36 s on 16 vCPUs (AMD EPYC).", "HSE06 single point, 4 runs (cell with vacuum): from 14 s (40 atoms, 4 k-points) to 2.3 min (120 atoms, 2 k-points) on 16 vCPUs (AMD EPYC), summing to 3.8 min.", "r²SCAN relaxation in a fixed cell (80 atoms, 6 k-points, cell with vacuum, 7 steps): 5 s on one H100 GPU.", "r²SCAN relaxation in a fixed cell (80 atoms, 6 k-points, cell with vacuum, 12 steps): 98 s on 16 vCPUs (AMD EPYC).", "r²SCAN relaxation in a fixed cell, 2 runs (40 atoms, 9 k-points, cell with vacuum): 55 s (12 steps) and 82 s (11 steps) on 4 vCPUs.", "r²SCAN single point with band energies (40 atoms, 18 k-points, bands at 1 k-point): 13 s on 4 vCPUs (AMD EPYC 9R45).", "Together these used 18 vCPU-hours and 5 s of an H100.", "These runs were for 5 cuts of its faces together."]}}